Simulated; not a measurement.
{"formula": "KLiZnH4", "space_group": "P6_3", "property": "band gap", "method": {"name": "HSE06, without phonons or spin–orbit coupling, but for the values that name the coupling", "program": "dft", "known_error": "In our tests on crystals other than halides to which it gave 4 to 6 eV, HSE06 missed 14 measured band gaps by 0.4 eV on average, nearly always too narrow, and 28 edges of absorption by as much, either way."}, "notes": ["HSE06's band edges were sought on its k-mesh, at points where the ground state's bands lie at or near their edges, and where its own levels pointed to a narrower gap. So a place that symmetry doesn't fix is usually taken from those bands, and is only rough.", "Coordinates of k are in the reciprocal axes of the conventional cell."], "structure": {"cell": {"a": 5.119, "c": 8.737}, "sites": [["K", "2a", 0, 0, 0], ["Li", "2b", "1/3", "2/3", 0.2018], ["Zn", "2b", "1/3", "2/3", 0.8017], ["H", "2b", "1/3", "2/3", 0.99], ["H", "6c", 0.0302, 0.6683, 0.7467]], "relaxed_in": "r²SCAN", "starting_structure": "a calculated one, made by putting other elements into a structure from the Materials Project or the Crystallography Open Database and relaxing it with the learned potential PET-OMat"}, "values": {"band_gap_eV": 5.57, "gap_type": "indirect", "valence_top_at": "near k = (0.08, 0, 0)", "conduction_bottom_at": "near k = (0.33, 0, 0)", "least_direct_gap_eV": 5.67, "least_direct_gap_at": "near k = (0.23, 0.01, 0)", "band_gap_with_spin_orbit_eV": 5.56}, "ground_state": {"method": "r²SCAN", "program": "dft", "energy_above_hull_meV_per_atom": 0, "band_gap_eV": 4.84, "magnetic_order": "none"}, "notes_on_the_results": {"notes": ["The gap with spin–orbit coupling is HSE06's, less the 0.01 eV that the coupling takes from the gap in r²SCAN on this structure."]}, "run_times": {"this_property": ["HSE06 single point with band energies (14 atoms, 48 k-points, bands at 7 k-points): 10 s on 16 vCPUs (AMD EPYC).", "r²SCAN+SOC single point with band energies (14 atoms, 75 k-points, with a search for the band edges over many further k-points): 18 s on 16 vCPUs (Intel Xeon).", "Together these used 7.5 vCPU-minutes.", "Of these, the runs added for a study of the band edges with spin–orbit coupling (methods run: r²SCAN+SOC) used 4.8 vCPU-minutes.", "A calculation may also rest on runs that weren't added for it."]}}